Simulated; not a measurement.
{"formula": "WS2", "space_group": "P-6m2", "property": "lattice thermal conductivity", "of": {"temperature_K": 300}, "method": {"name": "harmonic phonons by finite displacements in r²SCAN+rVV10", "program": "Our DFT code for the forces and phonopy 4.13 for the interpolation, with our own scripts for the force constants and sums", "known_error": "In our tests of r²SCAN, 11 of 136 crystals with a measured structure had an imaginary mode, and in 7 crystals whose lowest mode was at 20i to 73i cm⁻¹, VASP's lay within 9 cm⁻¹ of it."}, "notes": ["The values leave out spin–orbit coupling.", "The remaining notes are on the crystal's structure and ground state.", "The gap in r²SCAN+rVV10 is typically 20 to 30% too narrow, by our tests.", "With spin–orbit coupling a gap in r²SCAN+rVV10 is usually too narrow, so it needn't be nearer the real one than the gap without."], "caution": "Some of these results are doubtful; see the notes after them.", "structure": {"cell": {"a": 3.168, "c": 6.833}, "sites": [["W", "1a", 0, 0, 0], ["S", "2h", "1/3", "2/3", 0.2288]], "relaxed_in": "r²SCAN+rVV10", "starting_structure": "a calculated one from the Alexandria database"}, "values": {"conductivity_W_per_m_K": null}, "ground_state": {"method": "r²SCAN+rVV10", "program": "our DFT code", "energy_above_hull_meV_per_atom": 24, "magnetic_order": "none"}, "notes_on_the_results": {"notes": ["No conductivity was calculated, since the Boltzmann equation needs every phonon to be real.", "There are imaginary modes at 1 of the 14 wavevectors that were calculated. The lowest calculated mode is 16i cm⁻¹ at A. It has 74% of its kinetic energy on W and 26% on S, and moves the atoms mostly perpendicular to c. So the crystal would probably distort at 0 K, unless zero-point motion prevents it. Heat can make such a structure stable, which harmonic phonons can't show.", "The remaining notes are on the crystal's structure and ground state.", "The crystal lies 24 meV per atom above another structure of this formula, a measured one (COD 9012191) in space group P6_3/mmc."]}, "run_times": {"this_property": ["Our DFT code, r²SCAN+rVV10 single point, 5 runs (3 atoms, 648 k-points): 7 to 15 s each on 4 vCPUs (AMD EPYC), summing to 63 s.", "Our DFT code, r²SCAN+rVV10 single point, 42 runs: from 7 s (6 atoms, 324 k-points) to 30 s (18 atoms, 108 k-points) on 16 vCPUs, summing to 11 min.", "Our DFT code, r²SCAN DFPT permittivity and Born charges with their ground state (3 atoms, 324 k-points, further k-points of its own for the field's response): 16 s on 4 vCPUs (AMD EPYC).", "phonopy, phonon spectrum and thermal properties from given force constants (3 atoms): 2 s on 4 vCPUs (AMD EPYC).", "phonopy, phonon density of states from given force constants (3 atoms): 2 s on 4 vCPUs (AMD EPYC).", "Together these used 3.1 vCPU-hours."]}}